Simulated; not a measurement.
{"formula": "Sb6O7(SO4)2", "space_group": "Ccc2", "property": "surface energy and band edges", "of": {"face": "(1 1 0)", "termination": "half a plane of O, with S (out of OS) at 1.39 Å, O at 1.52 Å, O (out of OS) at 1.84 Å, O at 2.26 Å, Sb at 2.88 Å, half a plane of O at 3.28 Å and Sb at 3.67 Å beneath it as cut"}, "method": {"name": "r²SCAN on a slab, with HSE06 for the band edges that are marked so", "program": "dft", "known_error": "In our tests on ten faces, ionisation energies were on average 0.4 eV off in HSE06 and 0.8 in r²SCAN, and up to 1.1 and 1.7 too low (MgO), and seven faces' affinities 0.3 and 0.4 eV off on average, and up to 0.9 and 1.2; the surface energy is untested."}, "notes": ["The band edges are the crystal's own, and leave out the face's states in the gap.", "The cut isn't flat, but goes round some atoms.", "The cut breaks 3.0 Sb–O (2.38 Å) bonds per nm², besides 3.0 Sb–O (2.88 Å) contacts, for the two new faces together.", "The slab is bare and stoichiometric. A learned potential (PET-OMat) chose its cut and starting positions, from which r²SCAN relaxed it, with its middle held. A reconstruction may have been missed.", "The values leave out spin–orbit coupling.", "The remaining notes are on the crystal's structure and ground state.", "The gap in r²SCAN is typically 20 to 30% too narrow, by our tests."], "structure": {"cell": {"a": 12.192, "b": 18.908, "c": 5.911}, "sites": [["Sb", "8d", 0.0905, 0.2084, 0], ["Sb", "8d", 0.1081, 0.0663, 0.366], ["Sb", "8d", 0.1901, 0.4343, 0.9782], ["O", "4a", 0, 0, 0.225], ["O", "8d", 0.0075, 0.1656, 0.2669], ["O", "8d", 0.0566, 0.2863, 0.5877], ["O", "8d", 0.077, 0.414, 0.5368], ["O", "8d", 0.1531, 0.1025, 0.046], ["O", "8d", 0.1906, 0.332, 0.3209], ["O", "8d", 0.2175, 0.3463, 0.7245], ["O", "8d", 0.24, 0.0012, 0.2562], ["S", "8d", 0.1328, 0.3458, 0.5343]], "relaxed_in": "r²SCAN", "starting_structure": "a measured one from the Crystallography Open Database", "slab": {"atoms": 92, "thickness_A": 20.5, "surface_cell": {"a": 5.91, "b": 11.25, "gamma": 90.0}}}, "values": {"surface_energy_J_per_m2": 0.28, "ionisation_energy_eV": 8.4, "electron_affinity_eV": 4.56, "ionisation_energy_hse06_eV": 8.94, "electron_affinity_hse06_eV": 4.37, "gap_at_face_eV": 3.14, "filled_surface_states_above_valence_top_eV": 0.53, "empty_surface_states_below_conduction_bottom_eV": 0.17, "tensile_surface_stress_averaged_over_directions_N_per_m": -0.1, "outer_atoms_move_out_from_slab_middle_A": {"O": -0.22}}, "ground_state": {"method": "r²SCAN", "program": "dft", "energy_above_hull_meV_per_atom": 0, "magnetic_order": "none"}, "run_times": {"this_property": ["The learned potential PET-OMat, first guess at the structure, which DFT may not use (46 atoms): 13 s on 4 vCPUs (AMD EPYC).", "The learned potential PET-OMat, screening and relaxations of candidate slabs, 4 runs: from 2.8 min (at most 128 atoms, 1 face) to 21 min (at most 200 atoms, 8 faces) on 16 vCPUs (AMD EPYC), summing to 40 min.", "r²SCAN relaxation in a fixed cell, 6 runs (cell with vacuum): from 48 s (46 atoms, 6 k-points, 11 steps) to 95 s (138 atoms, 6 k-points, 7 steps) on 16 vCPUs (AMD EPYC), summing to 7.2 min.", "r²SCAN single point, 10 runs: from 14 s (46 atoms, 6 k-points, cell with vacuum) to 1.8 min (138 atoms, 8 k-points, cell with vacuum) on 16 vCPUs (AMD EPYC), summing to 6.4 min.", "r²SCAN single point, 2 runs (46 atoms, 24 k-points): 49 to 53 s each on 4 vCPUs (AMD EPYC).", "r²SCAN single point with band energies, 3 runs (8 k-points, cell with vacuum): from 2.0 min (92 atoms, bands at 18 k-points) to 4.2 min (138 atoms, bands at 13 k-points) on 16 vCPUs (AMD EPYC), summing to 9.8 min.", "r²SCAN single point with band energies, 2 runs (46 atoms, 12 k-points, bands at 1 k-point): 27 to 31 s each on 4 vCPUs (AMD EPYC).", "HSE06 single point with band energies (46 atoms, 12 k-points, bands at 1 k-point): 27 s on 32 vCPUs (AMD EPYC).", "HSE06 single point, 3 runs (cell with vacuum): from 1.8 min (46 atoms, 6 k-points) to 3.7 min (92 atoms, 3 k-points) on 16 vCPUs (AMD EPYC), summing to 7.7 min.", "Together these used 19 vCPU-hours.", "These runs were for 3 cuts of its faces together."]}}